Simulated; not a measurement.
{"property": "XPS core-level shifts at a defect", "host": "rutile GeO₂", "formula": "GeO2", "space_group": "P4_2/mnm", "defect": "F on a site of O next to Ga on a site of Ge", "symbol": "F_O–Ga_Ge(0)", "charge": 0, "series": ["Core-level shifts of Ga in rutile GeO₂", "Core-level shifts of F in rutile GeO₂", "Core-level shifts of the host's atoms around a guest on a site of O next to Ga on a site of Ge in rutile GeO₂"], "method": "Every value is calculated by DFT, and not measured, in the plane-wave PAW program VASP 6.6.1. The cell has 144 sites, on a lattice from r²SCAN in our DFT code, with one mean-value k-point, a cutoff of 410 eV, a finer grid for the density than usual and the PAW files F, Ga_d_GW, Ge_d_GW and O. The start is the lowest state of this charge in an earlier search of many sites, shapes and spins, in r²SCAN and HSE06. Its relaxation is in the meta-GGA r²SCAN, as a closed shell. That state's bonds, charges and core levels are used to choose at most three atoms, within 5.5 Å of the defect. On that structure, r²SCAN, the screened hybrid HSE06 and the GGA PBEsol give each one's binding energy as the difference of two total energies (ΔSCF), without and with a whole core hole. Its electron leaves the cell, the valence electrons relax, and the atoms and the other core electrons are held. The hole has no spin, and there is no spin–orbit coupling. Such an energy holds a constant of the PAW file, so only its shift is given, from a reference in the same supercell. Our own code aligns each cell with the perfect one by its far atoms' core levels, and takes out the potential of a charged defect's images, as Kumagai and Oba's point charges (Phys. Rev. B 89, 195205) in the crystal's calculated static permittivity. Bader charges are from critic2, with the smooth valence density summed in the whole density's basins, so they can differ from all-electron ones. The warm-ups start from neutral atoms' density, which in a charged cell draws a harmless warning from VASP's mixer (BRMIX).", "definitions": "A positive shift is to a higher binding energy. It's that between two peaks of one sample, with one Fermi level, in the limit of few defects. A defect that moves the Fermi level also moves all the peaks together, which isn't counted. A charged defect's own potential is counted, with no screening by free carriers or by a nearby defect of the other sign. The initial-state part is from the Kohn–Sham core level in the ground state, and the screening part is the rest, which is negative where the electrons screen the hole better than at the reference. The final state is the one that an SCF with a closed shell reached, and there are no satellites, widths or intensities. Few atoms lie beside a dilute defect, so a shift doesn't show that its peak could be seen. A small v is a vacancy.", "lab_check": "This method missed its lab check, whose mark was a mean miss of 25%. On 36 shifts of a host's atom with one or two known bonds changed, r²SCAN's mean miss was 0.63 eV, or 56% of the measured shifts' mean size (59% in HSE06 and 52% in PBEsol). Of the 34 that were measured at 0.3 eV or more, it gave 33 the right sign and 1 almost no shift, but it gave the smaller shift of Si–H in silicon the wrong sign. All are lines of O, C, Si, Ge or As, so no metal's line was checked, and none was measured at a lone defect in a bulk crystal. They are of the same bond at a surface, at an interface or in a film, where its strain, screening and charge differ. Our shift was too large in 13 of the 14 where our defect was charged (mostly O–H), and too small in 15 of the 22 where it was neutral. On 6 shifts between two forms of a guest, mostly in heavily doped or implanted samples, r²SCAN's mean miss was 2.55 eV (89%), with every sign right. Most of that miss is from two shifts in SiO₂ between forms of opposite charge, which it made about 2.5 times too large.", "known_error": "In our tests in r²SCAN, a cell about twice as large moved 35 shifts at 16 charged defects by a mean 0.02 eV (1.5% of their mean size) and at most 0.08, and 12 shifts at 6 neutral ones by a mean 0.04 eV (6%) and at most 0.15, at a deep defect in silicon. A cutoff of 600 eV with harder PAW files for the light elements moved 20 shifts by a mean 0.01 eV (0.7%). Like atoms' core levels in the perfect cells differ by up to 0.04 eV, and mostly by under 0.01, so a shift of under 0.1 eV means little. Searching 61 defects again, with three times the random moves, found a lower state at 7 of their 183 stable charges (4%).", "lines": [{"line": "Ga 2p", "atom": "Ga1", "which": "the defect's own Ga", "neighbours_in_r²SCAN": "5 O at 1.87 to 1.94 Å and 1 F at 2.07 Å", "Bader_charge_in_r²SCAN_e": 2.05, "against": "the line of Ga_Ge(-1) in the same crystal", "shift_eV": {"r²SCAN": 0.76, "HSE06": 0.76, "PBEsol": 0.72}, "agreement_between_methods": "The three methods agree on the sign. They span 0.04 eV, or 5% of their mean size.", "parts_in_r²SCAN_eV": {"initial_state": 0.73, "screening": 0.03}, "alignment_and_images_included_in_r²SCAN_eV": 0.27, "reference_sites_in_r²SCAN": [{"neighbours": "6 O at 1.94 to 1.96 Å", "Bader_charge_e": 2.04}]}, {"line": "F 1s", "atom": "F2", "which": "the defect's own F", "neighbours_in_r²SCAN": "2 Ge at 1.98 to 2.03 Å, 1 Ga at 2.07 Å and 1 O at 2.46 Å", "Bader_charge_in_r²SCAN_e": -0.78, "against": "the line of F_O(+1) in the same crystal", "shift_eV": {"r²SCAN": -0.53, "HSE06": -0.54, "PBEsol": -0.51}, "agreement_between_methods": "The three methods agree on the sign. They span 0.03 eV, or 6% of their mean size.", "parts_in_r²SCAN_eV": {"initial_state": -0.63, "screening": 0.1}, "alignment_and_images_included_in_r²SCAN_eV": -0.25, "reference_sites_in_r²SCAN": [{"neighbours": "3 Ge at 2.01 to 2.07 Å and 1 O at 2.40 Å", "Bader_charge_e": -0.77}]}, {"line": "O 1s", "atom": "O5", "which": "the O whose bonds the defect changes most, or one of several such, which is on or near a site of its own, 1.9 Å from the nearest part of the defect", "neighbours_in_r²SCAN": "2 Ge at 1.86 Å and 1 Ga at 1.93 Å", "Bader_charge_in_r²SCAN_e": -1.3, "against": "the line of O in the perfect crystal", "shift_eV": {"r²SCAN": -0.43, "HSE06": -0.44, "PBEsol": -0.39}, "agreement_between_methods": "The three methods agree on the sign. They span 0.05 eV, or 12% of their mean size.", "parts_in_r²SCAN_eV": {"initial_state": -0.49, "screening": 0.06}, "alignment_and_images_included_in_r²SCAN_eV": 0.01, "reference_sites_in_r²SCAN": [{"neighbours": "3 Ge at 1.88 to 1.91 Å", "Bader_charge_e": -1.29}]}], "structure_in_r²SCAN": {"shape": "One Ga lies on a 6-fold site of Ge, with 5 O at 1.87 to 1.94 Å and 1 F at 2.07 Å. One F lies on a 3-fold site of O, with 2 Ge at 1.98 to 2.03 Å, 1 Ga at 2.07 Å and 1 O at 2.46 Å. Those two atoms are 2.07 Å apart.", "largest_force_eV_per_Å": 0.02, "triplet_above_the_closed_shell_at_this_structure_and_k_point_eV": 3.29, "nearest_and_most_shifted_atoms": {"columns": "atom, x, y and z (Å from the defect's middle), Bader charge (e), and initial-state shift (eV; F 1s, Ga 2p, Ge 2p and O 1s) from its own site in the perfect crystal, or for one of the defect's own atoms from its reference", "rows": ["Ga1 0.476 0.477 0.784 +2.05 +0.73", "F2 -0.476 -0.477 -0.784 -0.78 -0.63", "O3 1.299 1.298 2.253 -1.30 -0.46", "O4 1.262 1.262 -0.772 -1.29 -0.14", "O5 -0.459 -0.459 2.195 -1.30 -0.49", "O6 -0.973 1.765 0.710 -1.29 -0.33", "O7 1.765 -0.972 0.709 -1.29 -0.33", "Ge8 0.484 0.484 -2.221 +2.60 +0.29", "Ge9 -1.914 -1.914 -0.717 +2.59 +0.33", "O10 -2.653 -0.953 -2.133 -1.28 +0.17", "O11 -0.953 -2.654 -2.133 -1.28 +0.17", "O12 1.732 -0.936 -2.148 -1.29 +0.09", "O13 -0.936 1.732 -2.148 -1.29 +0.09", "O14 -0.943 -2.641 0.694 -1.28 +0.16", "O15 -2.640 -0.943 0.694 -1.28 +0.16", "O16 -0.434 -0.435 -3.580 -1.28 +0.11", "Ge17 0.401 0.400 3.599 +2.59 -0.22", "O18 -3.196 -3.197 -0.714 -1.30 +0.33"]}, "references": {"F_O(+1)": "One F lies on a 3-fold site of O, with 3 Ge at 2.01 to 2.07 Å and 1 O at 2.40 Å.", "Ga_Ge(-1)": "One Ga lies on a 6-fold site of Ge, with 6 O at 1.94 to 1.96 Å."}, "primitive_cell_Å": ["0.0000 0.0000 2.8701", "4.4116 0.0000 0.0000", "0.0000 4.4116 0.0000"], "supercell_matrix": [[3, 0, 2], [-3, 2, 0], [-3, 0, 2]], "nearest_image_Å": 12.3}, "run_times": ["r²SCAN relaxation in VASP, with core levels and a triplet's single point, 3 runs (144 atoms): 596 to 937 s each on 16 vCPUs (AMD EPYC, Intel Xeon).", "r²SCAN relaxation of the perfect cell in VASP, with core levels (144 atoms): 446 s on 16 vCPUs (AMD EPYC).", "r²SCAN single point in VASP, and its Bader charges in critic2, 4 runs (144 atoms): 378 to 477 s each on 16 vCPUs (AMD EPYC).", "r²SCAN single points without a core hole and with each, in VASP, from a semilocal warm-up, 4 runs (144 atoms): 344 to 887 s each on 16 vCPUs (AMD EPYC, Intel Xeon).", "HSE06 single point without a core hole, in VASP, from a semilocal warm-up, 4 runs (144 atoms): 814 to 1,718 s each on 16 vCPUs (AMD EPYC, Intel Xeon).", "HSE06 single point with a core hole, in VASP, from a semilocal warm-up, 6 runs (144 atoms): 853 to 1,937 s each on 16 vCPUs (AMD EPYC, Intel Xeon).", "PBEsol single points without a core hole and with each, in VASP, from a semilocal warm-up, 4 runs (144 atoms): 307 to 1,084 s each on 16 vCPUs (AMD EPYC, Intel Xeon).", "PBEsol single point without a core hole, in VASP, from a semilocal warm-up (144 atoms): 263 s on 16 vCPUs (AMD EPYC)."]}